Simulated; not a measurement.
{"formula": "Fe2SnBr6Cl2", "space_group": "P-3", "property": "orbital make-up of the electronic states", "method": {"name": "r²SCAN+U+rVV10 (U = 2.5 eV on Fe), with Löwdin's projections of the states", "program": "our DFT code", "known_error": "In our tests on eleven compounds of Cr to Ni, VASP's U, which acts on other orbitals than our DFT code's, gave the d states 1 to 9 points more of the valence edge, in one made the lowest empty state another band's, and moved the d states' centre up by up to 0.4 eV and the anion's p down by up to 0.6 in the five where those were compared, while another choice of orbitals often changes a share by 10 to 60% of itself."}, "notes": ["Our DFT code projects the states on free atoms' orbitals, made orthogonal by Löwdin's method, and our own script averages over energy, so counts and shares are approximate.", "A shell's centre is the mean energy of the middle 80% of its filled states, over all its element's atoms, and its marks are the means around their 10% and 90% points. Its count includes its share of the bonds, so a formally empty shell has one too.", "The U lowers the filled states of the shell that it acts on and raises the empty ones, so these figures depend on its size.", "The shares of the highest filled and the lowest empty state are means over any states that are degenerate with them. Those within 0.3 eV can differ, since a flatter band nearby can outweigh that state.", "The rest of the states lies in shells that aren't named, such as most elements' outer s, or in no orbital, as between the atoms. Most metals' empty p shells aren't projected on, so their neighbours' counts and shares take in part of that weight.", "These states are calculated without spin–orbit coupling, which would split Br 4p and Sn 5p.", "The remaining notes are on the crystal's structure and ground state.", "In our tests on five chlorides and bromides, the gap in r²SCAN with a U was up to 1.5 eV too narrow.", "r²SCAN+U+rVV10 can choose the wrong magnetic order, or give one to a crystal that really has none."], "values": {"filled_shells": {"Fe 3d": {"electrons_per_atom": 5.9, "centre_eV": -5.91, "lower_mark_eV": -6.7, "upper_mark_eV": -1.9}, "Sn 5s": {"electrons_per_atom": 1.9, "centre_eV": -4.87, "lower_mark_eV": -7.6, "upper_mark_eV": -0.1}, "Sn 5p": {"electrons_per_atom": 1.4, "centre_eV": null, "lower_mark_eV": null, "upper_mark_eV": -1.8}, "Br 4p": {"electrons_per_atom": 5.4, "centre_eV": -2.15, "lower_mark_eV": -4.1, "upper_mark_eV": -0.9}, "Cl 3p": {"electrons_per_atom": 5.5, "centre_eV": -1.95, "lower_mark_eV": -3.6, "upper_mark_eV": -1.0}}, "shares_within_0.3_eV_of_the_valence_band_top_percent": {"Br 4p": 62, "Sn 5s": 24, "Fe 3d": 8, "Cl 3p": 3, "the rest": 2}, "shares_within_0.3_eV_of_the_conduction_band_bottom_percent": {"Fe 3d": 77, "Br 4p": 15, "Sn 5p": 3, "Cl 3p": 1, "Sn 5s": 1, "the rest": 3}, "shares_of_the_highest_filled_state_percent": {"Br 4p": 60, "Sn 5s": 23, "Fe 3d": 9, "Cl 3p": 5, "the rest": 2}, "shares_of_the_lowest_empty_state_percent": {"Fe 3d": 81, "Br 4p": 11, "Sn 5p": 3, "Cl 3p": 1, "the rest": 3}}, "structure": {"cell": {"a": 6.802, "c": 9.441}, "sites": [["Fe", "2d", "1/3", "2/3", 0.2691], ["Sn", "1a", 0, 0, 0], ["Br", "6g", -0.0061, 0.3485, 0.1821], ["Cl", "2d", "1/3", "2/3", 0.4959]], "relaxed_in": "r²SCAN+U+rVV10 (U = 2.5 eV on Fe)", "starting_structure": "a calculated one from the Alexandria database"}, "ground_state": {"method": "r²SCAN+U+rVV10", "program": "our DFT code", "energy_above_hull_meV_per_atom": 173, "magnetic_order": "antiferromagnetic"}, "notes_on_the_results": {"notes": ["Part of Sn 5p lies far down, among the s bands, which pull its lower mark down to −14.5 eV, and can pull its centre too, which comes out at −4.47 eV, so neither is given as a value.", "Energies are from the valence-band top, and states are counted down to −12 eV, or −17 for Sn 5s, Sn 5p, Br 4p and Cl 3p. A shell may have gaps between its marks, so its centre is a mean and needn't be a level. Weight in a distant band can pull a mark far out, and the centre too."]}, "run_times": {"this_property": ["Our DFT code, r²SCAN+U+rVV10 single point with density of states (11 atoms, 75 k-points, 600-point k-mesh for the density of states, spin-polarised): 1.7 min on 16 vCPUs (Intel Xeon)."]}}